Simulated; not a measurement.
{"formula": "Rb2Mg3SiAs4", "space_group": "C222", "property": "relaxed structure and formation energy", "method": {"name": "r²SCAN+rVV10", "program": "dft"}, "notes": ["A learned potential took the relaxation's first steps, and DFT finished it. No distortion of lower symmetry was looked for, except any that an order of spins or orbitals brings, so the crystal may be unstable against one.", "The hull is built from a list of measured and predicted phases of these elements, in the same method. Most of those were relaxed by a learned potential and then loosely by DFT, which in a few left the potential's cell as it was.", "A label such as Mg1 counts that element's sites, in the structure's order.", "Our list of phases has no other structure of this formula, so none was compared.", "The gap in r²SCAN+rVV10 is typically 20 to 30% too narrow, by our tests."], "structure": {"cell": {"a": 6.068, "b": 14.427, "c": 6.06}, "sites": [["Rb", "4k", 0.25, 0.25, 0.2513], ["Mg", "2a", 0, 0, 0], ["Mg", "2b", 0, 0.5, 0], ["Mg", "2c", 0.5, 0, 0.5], ["Si", "2d", 0, 0, 0.5], ["As", "8l", 0.2268, 0.1017, 0.7268]], "relaxed_in": "r²SCAN+rVV10", "before_relaxation": {"source": "a calculated one, made by putting other elements into a structure from the Materials Project or the Crystallography Open Database and relaxing it with the learned potential PET-OMat", "space_group": "C222", "cell": {"a": 6.158, "b": 14.709, "c": 6.162}, "sites": [["Rb", "4k", 0.25, 0.25, 0.2577], ["Mg", "2a", 0, 0, 0], ["Mg", "2b", 0, 0.5, 0], ["Mg", "2c", 0.5, 0, 0.5], ["Si", "2d", 0, 0, 0.5], ["As", "8l", 0.2258, 0.1007, 0.7262]]}}, "values": {"formation_energy_eV_per_atom": -0.694, "energy_above_hull_meV_per_atom": 0, "cohesive_energy_eV_per_atom": 3.11, "band_gap_eV": 1.35, "gap_is_direct": false, "least_direct_gap_eV": 1.69, "density_g_per_cm3": 3.58, "volume_Å3_per_atom": 26.52, "magnetic_order": "none", "dimensions_of_bonding": 3, "is_polar": false, "nearest_neighbours_Å": {"Si–As": 2.44, "Mg–As": 2.6, "Rb–As": 3.59}, "neighbours": {"Rb": "8 As (2 at 3.59, 2 at 3.60 and 4 at 3.83 Å) [RbAs₈ cube]", "Mg1": "4 As at 2.60 Å, 2 Si at 3.03 Å and 2 Mg at 3.03 Å [MgAs₄ tetrahedron, angles 101 to 116°]", "Mg2": "4 As at 2.76 Å [MgAs₄ tetrahedron, angles 106 to 116°]", "Mg3": "4 As at 2.61 Å, 2 Mg at 3.03 Å and 2 Si at 3.03 Å [MgAs₄ tetrahedron, angles 101 to 116°]", "Si": "4 As at 2.44 Å and 4 Mg at 3.03 Å [SiAs₄ tetrahedron]", "As": "1 Si at 2.44 Å, 3 Mg (1 at 2.60, 1 at 2.61 and 1 at 2.76 Å) and 4 Rb (1 at 3.59, 1 at 3.60 and 2 at 3.83 Å)"}, "lowest_mixture_of_other_formulas": [{"formula": "Rb2Mg5As4", "space_group": "Cmcm", "share_of_atoms": 0.66, "formation_energy_eV_per_atom": -0.829, "structure_is_by_analogy": true}, {"formula": "RbSi3As3", "space_group": "Pbam", "share_of_atoms": 0.194, "formation_energy_eV_per_atom": -0.329, "structure_is_by_analogy": true}, {"formula": "Rb2SiAs2", "space_group": "Ibam", "share_of_atoms": 0.085, "formation_energy_eV_per_atom": -0.584, "structure_is_from": "the Materials Project"}, {"formula": "Rb3As7", "space_group": "P2_1/c", "share_of_atoms": 0.061, "formation_energy_eV_per_atom": -0.455, "structure_is_from": "the Materials Project"}], "energy_above_that_mixture_meV_per_atom": -6}, "notes_on_the_results": {"notes": ["Through their 4 As, Mg1 and Mg3 each share edges with 2 Mg and 2 Si, and corners with 4 Mg (Mg–As–Mg 111°). Through its 4 As, Mg2 shares edges with 4 Mg, and corners with 4 Si. Through its 4 As, Si shares edges with 4 Mg, and corners with 4 Mg. That count leaves out Rb.", "The formation energy is relative to bcc Rb, hcp Mg, diamond Si and grey As.", "The relaxed crystal is itself among the listed phases, one from our own calculations.", "No moments survive from a start with parallel spins.", "The band gap is indirect, from the zone-boundary point k = (0, 0, 0.5) to a point near k = (0.52, 0.08, 0.5). The least direct gap lies at Γ. Here k is in the reciprocal axes of the conventional cell."], "on_the_method": {"known_error": "On compounds with a large volume per atom in our tests, it missed measured formation enthalpies by 0.06 eV per atom and volumes by 1.7% on average. Its competing phases and elements may have used any of our builds. Put on one zero, their energies agreed within 0.13 meV per atom in nine of ten, but about one magnetic run in fifty ended in another state."}}, "run_times": {"relaxation_and_ground_state": ["r²SCAN+rVV10 single point, 2 runs (10 atoms): 19 s (36 k-points, spin-polarised) and 26 s (144 k-points) on 4 vCPUs (Intel Xeon).", "r²SCAN+rVV10 relaxation (10 atoms, 36 k-points, 5 steps): 21 s on 4 vCPUs (Intel Xeon).", "r²SCAN+rVV10 single point with band energies (10 atoms, 36 k-points, bands at 64 k-points): 8 s on 16 vCPUs (AMD EPYC).", "r²SCAN+rVV10 single point with band energies, 2 runs (10 atoms, 36 k-points): 16 s (bands at 10 k-points) and 40 s (bands at 32 k-points) on 4 vCPUs (Intel Xeon).", "Together these used 10 vCPU-minutes."]}}